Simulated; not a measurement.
{"formula": "La3Rh4Zn4", "space_group": "Immm", "property": "orbital make-up of the electronic states", "method": {"name": "r²SCAN, with Löwdin's projections of the states", "program": "our DFT code", "known_error": "In our tests on 61 crystals, our DFT code and VASP agreed within 0.05 eV on a centre and 1 point on a share nine times in ten, but another choice of orbitals often changes a share by 10 to 60% of itself, and typically moves a centre by 0.1 eV, or by 0.3 for an early metal's d and 0.7 for a metal's p."}, "notes": ["Our DFT code projects the states on free atoms' orbitals, made orthogonal by Löwdin's method, and our own script averages over energy, so counts and shares are approximate.", "A shell's centre is the mean energy of the middle 80% of its filled states, over all its element's atoms, and its marks are the means around their 10% and 90% points. Its count includes its share of the bonds, so a formally empty shell has one too.", "In our tests against measurement (in arXiv:1505.05245 and arXiv:2007.11150), r²SCAN put the d states of Zn and Cd 1.6 to 3.2 eV too high.", "Energies are from the Fermi level, and states are counted down to −12 eV, or −17 for La 5d and Zn 3d. A shell may have gaps between its marks, so its centre is a mean and needn't be a level. Weight in a distant band can pull a mark far out, and the centre too.", "Densities of states are of both spins, and are converged to about 5%, except beside narrow peaks and in dips. Those at the Fermi level are averaged over about 0.1 eV, so beside a steep edge they take in its tail.", "The rest of the states lies in shells that aren't named, such as most elements' outer s, or in no orbital, as between the atoms. Most metals' empty p shells aren't projected on, so their neighbours' counts and shares take in part of that weight.", "The d shell of La is wide enough to take in part of the neighbours' states, so its weight in the filled states and at the Fermi level can be too high.", "The f shell of La is empty in the free atom, so its count is mixed in from other states, and its weight in the filled states and at the Fermi level depends much on the projection."], "values": {"filled_shells": {"La 5d": {"electrons_per_atom": 2.3, "centre_eV": -2.57, "lower_mark_eV": -5.3, "upper_mark_eV": -0.6}, "La 4f": {"electrons_per_atom": 0.2, "centre_eV": -1.78, "lower_mark_eV": -3.7, "upper_mark_eV": -0.4}, "Rh 4d": {"electrons_per_atom": 8.6, "centre_eV": -2.16, "lower_mark_eV": -3.5, "upper_mark_eV": -1.2}, "Zn 3d": {"electrons_per_atom": 10.0, "centre_eV": -7.24, "lower_mark_eV": -7.5, "upper_mark_eV": -7.0}}, "states_at_the_fermi_level_per_eV_per_atom": 0.46, "mean_states_per_eV_per_atom_in_ranges_from_the_fermi_level": {"−1.5 to 0 eV": 0.68, "−0.3 to 0 eV": 0.4, "0 to 0.3 eV": 0.53, "0 to 1.5 eV": 0.62}, "shares_at_the_fermi_level_percent": {"La 5d": 32, "Rh 4d": 30, "La 4f": 5, "Zn 3d": 1, "the rest": 33}, "states_at_the_fermi_level_per_eV_per_atom_of_its_element": {"La 5d": 0.54, "La 4f": 0.078, "Rh 4d": 0.38, "Zn 3d": 0.009}}, "structure": {"cell": {"a": 4.137, "b": 7.302, "c": 14.204}, "sites": [["La", "2a", 0, 0, 0], ["La", "4j", 0.5, 0, 0.3749], ["Rh", "4h", 0, 0.1935, 0.5], ["Rh", "4i", 0, 0, 0.2234], ["Zn", "8l", 0, 0.3145, 0.3272]], "relaxed_in": "r²SCAN", "starting_structure": "a calculated one from the Alexandria database"}, "ground_state": {"method": "r²SCAN", "program": "our DFT code", "energy_above_hull_meV_per_atom": 61, "magnetic_order": "none"}, "notes_on_the_results": {"notes": ["Within 1.5 eV of the Fermi level the density of states, per eV and atom and averaged over about 0.1 eV, is highest (2.06) at the lower end of that range. Within 1.5 eV of the Fermi level it is lowest (0.36) at −0.30 eV."]}, "run_times": {"this_property": ["Our DFT code, r²SCAN single point with density of states (11 atoms, 9×9×9 k-mesh, 17×17×17 k-mesh for the density of states): 99 s on 16 vCPUs (AMD EPYC)."]}}